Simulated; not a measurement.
{"formula": "CaMnOSe", "space_group": "Cmc2_1", "property": "phonon spectrum", "method": {"name": "harmonic phonons by finite displacements in r²SCAN", "program": "The DFT code for the forces and phonopy 4.13 for the interpolation, with our own scripts for the force constants and sums", "known_error": "In our tests of r²SCAN on magnetic insulators, mostly with a U, the highest optical frequency at Γ, without any longitudinal shift, was typically 1% from the measured one and at worst 35% (17 crystals), and the entropy, which lacks the spins' part, up to 22% too low (4)."}, "notes": ["The force constants are from frozen waves at 8 distinct wavevectors, on a superlattice that is at least 7 Å across.", "Its magnetic state has less symmetry than its space group, as has any distortion that comes with it, which can split modes, and where it makes two kinds of one named point, the softer is listed.", "The LO–TO splitting is from Born charges and ε∞ found by perturbation theory with PBEsol+U, on the crystal as relaxed in PBEsol+U, with a U of 3.9 eV on Mn, so the longitudinal modes and the highest frequency are less sure than the rest.", "The optical frequencies at Γ are without the shift of the longitudinal modes.", "On a superlattice under 10 Å across the displacements may be off by 5% or more, since it has few of the long waves on which they rest.", "The sums over the modes are given whether or not the crystal survives to each temperature, and leave out anharmonicity, thermal expansion and the spins' part.", "An instability between the calculated wavevectors could be missed, as could a weak one to a uniform strain.", "The Debye temperature is that of a Debye spectrum with the same mean frequency, and can lie far from the usual one, which rests on the sound waves.", "The dispersion's lines are in the reciprocal axes of the conventional cell, and run from Γ up to the wave that doubles the primitive cell. A point with * is interpolated, which is least sure for the lowest branches, and can make a real mode imaginary. At ζ = 0 the longitudinal modes have their shift for that direction. On a superlattice under 10 Å across, a low mode with * can be off by half or more, as one was in our test of HfVGe. The moments make some equivalent directions unlike. Each line is only one of those, and its indices don't say which.", "Wavevectors q are in the reciprocal axes of the conventional cell. After ≡ comes the shortest equivalent one.", "The remaining notes are on the crystal's structure and ground state.", "r²SCAN can choose the wrong magnetic order, or give one to a crystal that really has none."], "caution": "The crystal's structure or ground state is in some doubt; see the notes after the results.", "values": {"has_imaginary_modes": false, "highest_frequency_cm-1": 569, "optical_frequencies_at_gamma_cm-1": [58, 87, 88, 127, 139, 147, 148, 165, 175, 188, 190, 199, 204, 222, 251, 327, 329, 403, 447, 515, 528], "highest_longitudinal_frequency_at_gamma_cm-1": 569, "frequencies_at_zone_boundary_cm-1": {"q = (0, 0, 1/2)": [51, 51, 61, 61, 113, 113, 136, 136, 140, 140, 167, 167, 190, 190, 204, 204, 255, 255, 327, 327, 429, 429, 547, 547], "q = (1, 0, 0) ≡ (0, 1, 0)": [52, 61, 69, 69, 92, 98, 116, 130, 131, 143, 156, 184, 188, 194, 197, 210, 248, 257, 326, 332, 421, 455, 521, 564], "q = (1/2, 1/2, 0)": [66, 81, 87, 88, 91, 108, 138, 143, 157, 163, 173, 178, 194, 196, 210, 216, 261, 267, 354, 366, 389, 428, 513, 517], "q = (1, 0, 1/2) ≡ (0, 1, 1/2)": [73, 73, 77, 77, 114, 114, 126, 126, 131, 131, 176, 176, 191, 191, 209, 209, 246, 246, 329, 329, 440, 440, 552, 552], "q = (1/2, 1/2, 1/2)": [81, 81, 89, 89, 119, 119, 142, 142, 157, 157, 179, 179, 194, 194, 216, 216, 269, 269, 353, 353, 405, 405, 522, 522]}, "dispersion_cm-1": {"(ζ, 0, 0)": {"ζ = 0": [0, 0, 0, 58, 87, 88, 127, 139, 148, 154, 165, 175, 190, 199, 205, 206, 222, 251, 327, 403, 405, 447, 515, 528], "ζ = 1/4*": [56, 60, 77, 78, 87, 107, 123, 146, 153, 168, 172, 178, 184, 192, 206, 210, 234, 250, 342, 390, 398, 438, 514, 522], "ζ = 1/2*": [67, 80, 84, 89, 91, 109, 138, 144, 155, 161, 175, 181, 195, 195, 211, 214, 260, 268, 354, 366, 389, 428, 513, 517], "ζ = 3/4*": [50, 63, 71, 82, 95, 97, 126, 146, 160, 171, 178, 185, 191, 201, 206, 212, 228, 244, 347, 357, 406, 441, 516, 533], "ζ = 1": [52, 61, 69, 69, 92, 98, 116, 130, 131, 143, 156, 184, 188, 194, 197, 210, 248, 257, 326, 332, 421, 455, 521, 564]}, "(0, ζ, 0)": {"ζ = 0": [0, 0, 0, 58, 88, 89, 127, 142, 147, 148, 165, 188, 188, 190, 205, 209, 222, 275, 327, 329, 403, 467, 515, 569], "ζ = 1/4*": [15, 19, 30, 63, 87, 88, 126, 140, 146, 150, 163, 187, 188, 191, 205, 207, 227, 273, 326, 329, 405, 465, 516, 569], "ζ = 1/2*": [30, 38, 59, 73, 81, 86, 125, 133, 142, 152, 158, 185, 188, 192, 202, 208, 235, 268, 326, 330, 411, 462, 518, 567], "ζ = 3/4*": [43, 54, 68, 80, 83, 88, 124, 127, 136, 148, 156, 184, 188, 193, 198, 209, 243, 262, 326, 331, 418, 457, 520, 564], "ζ = 1": [52, 61, 69, 69, 92, 98, 116, 130, 131, 143, 156, 184, 188, 194, 197, 210, 248, 257, 326, 332, 421, 455, 521, 564]}, "(0, 0, ζ)": {"ζ = 0": [0, 0, 0, 59, 87, 88, 127, 139, 147, 149, 165, 175, 188, 190, 199, 220, 246, 251, 327, 329, 426, 447, 528, 558], "ζ = 1/8*": [17, 17, 39, 59, 86, 91, 128, 139, 146, 147, 165, 177, 188, 190, 197, 221, 247, 252, 327, 329, 426, 445, 530, 557], "ζ = 1/4*": [32, 34, 57, 77, 80, 99, 132, 138, 139, 145, 164, 181, 189, 190, 193, 220, 249, 253, 327, 328, 426, 441, 535, 555], "ζ = 3/8*": [43, 48, 55, 72, 105, 107, 132, 137, 140, 143, 163, 177, 189, 190, 194, 214, 253, 255, 327, 328, 426, 435, 541, 552], "ζ = 1/2": [51, 51, 61, 61, 113, 113, 136, 136, 140, 140, 167, 167, 190, 190, 204, 204, 255, 255, 327, 327, 429, 429, 547, 547]}}, "density_of_states": {"bin_width_cm-1": 40, "percent_of_modes": [1, 10, 15, 14, 20, 10, 7, 0, 7, 3, 6, 1, 2, 6, 0]}, "mean_frequency_cm-1": 222, "mean_frequency_by_element_cm-1": {"Ca": 190, "Mn": 176, "O": 389, "Se": 133}, "debye_temperature_of_the_mean_frequency_K": 426, "widest_gap_cm-1": 51, "branch_groups": [{"branches": 18, "range_cm-1": [0, 275], "kinetic_energy_percent": {"Se": 33, "Ca": 31, "Mn": 30}}, {"branches": 4, "range_cm-1": [326, 467], "kinetic_energy_percent": {"O": 83}}, {"branches": 2, "range_cm-1": [513, 569], "kinetic_energy_percent": {"O": 87, "Mn": 12}}], "zero_point_energy_meV_per_atom": 41.3, "vibrational_free_energy_meV_per_atom": {"50 K": 41, "100 K": 38, "200 K": 21, "298 K": -4, "600 K": -125, "1000 K": -343}, "vibrational_entropy_J_per_K_mol_atoms": {"50 K": 2.9, "100 K": 9.5, "200 K": 21.1, "298 K": 29.5, "600 K": 45.8, "1000 K": 58.3}, "isochoric_heat_capacity_J_per_K_mol_atoms": {"50 K": 6.0, "100 K": 13.2, "200 K": 19.7, "298 K": 22.2, "600 K": 24.2, "1000 K": 24.7}, "isochoric_specific_heat_at_298_K_J_per_g_K": 0.467, "mean_on_site_force_constant_N_per_m": {"Ca": 97, "Mn": 142, "O": 158, "Se": 96}, "rms_displacement_along_one_axis_at_298_K_Å": {"Ca": 0.099, "Mn": 0.109, "O": 0.098, "Se": 0.1}, "rms_displacement_along_one_axis_at_0_K_Å": {"Ca": 0.051, "Mn": 0.05, "O": 0.059, "Se": 0.044}, "rms_displacement_by_axis_at_298_K_Å": {"Ca": {"a": 0.092, "b": 0.107, "c": 0.096}, "Mn": {"a": 0.109, "b": 0.108, "c": 0.109}, "O": {"a": 0.1, "b": 0.097, "c": 0.097}, "Se": {"a": 0.095, "b": 0.11, "c": 0.093}}}, "structure": {"cell": {"a": 3.882, "b": 13.528, "c": 5.949}, "sites": [["Ca", "4a", 0, 0.1629, 0], ["Mn", "4a", 0, 0.4504, 0.1204], ["O", "4a", 0, 0.4262, 0.4495], ["Se", "4a", 0, 0.162, 0.4951]], "relaxed_in": "r²SCAN", "starting_structure": "a calculated one from the Open Quantum Materials Database"}, "ground_state": {"method": "r²SCAN", "program": "dft", "energy_above_hull_meV_per_atom": 0, "magnetic_order": "antiferromagnetic"}, "notes_on_the_results": {"notes": ["The zone's boundary is listed only where a wave doubles the cell. The softest mode there has 44% of its kinetic energy on Se, 35% on Mn and 15% on Ca, and moves the atoms mostly along b.", "The forces are those of its calculated antiferromagnetic order at 0 K.", "The remaining notes are on the crystal's structure and ground state.", "Without a U, the gap in r²SCAN of a compound with moments on an open d shell can be several times too narrow."]}, "run_times": {"this_property": ["r²SCAN single point, 109 runs (spin-polarised): from 14 s (16 atoms, 96 k-points) to 1.8 min (32 atoms, 48 k-points) on 16 vCPUs, summing to 60 min.", "PBEsol+U single point (16 atoms, 36 k-points, spin-polarised): 16 s on 4 vCPUs (AMD EPYC).", "PBEsol+U single point (16 atoms, 150 k-points, spin-polarised): 22 s on 16 vCPUs (AMD EPYC).", "PBEsol+U relaxation (16 atoms, 36 k-points, spin-polarised, 6 steps): 17 s on 16 vCPUs (AMD EPYC).", "PBEsol+U single point with band energies, 2 runs (16 atoms, 150 k-points, spin-polarised): 23 s (bands at 21 k-points) and 55 s (bands at 91 k-points) on 16 vCPUs (AMD EPYC).", "PBEsol+U DFPT permittivity and Born charges with their ground state (16 atoms, 54 k-points, further k-points of its own for the field's response, spin-polarised): 55 s on 16 vCPUs (AMD EPYC).", "phonopy, phonon spectrum and thermal properties from given force constants (8 atoms): 2 s on 4 vCPUs (Intel Xeon).", "phonopy, phonon density of states from given force constants (8 atoms): 3 s on 4 vCPUs (AMD EPYC).", "phonopy, phonon dispersion from given force constants (8 atoms): 2 s on 4 vCPUs (AMD EPYC).", "Together these used 17 vCPU-hours."]}}